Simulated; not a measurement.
{"formula": "Cs2NbF6", "space_group": "P-3m1", "property": "magnetic ordering temperature, exchange couplings and magnons", "method": {"name": "r²SCAN fit to collinear orders' energies, with a classical Monte Carlo", "program": "The DFT code and UppASD 6.0.2", "known_error": "On insulators in our tests, it came within a quarter of the measured ordering temperature for 8 of 17, and was mostly too high."}, "notes": ["These values belong to the calculated collinear order, which may well not be the real one, and another order would have others.", "The couplings are from the energies of collinear orders, with the relaxed crystal held. 12 runs were made, in cells of up to 36 atoms. The k-meshes have 36 to 75 points.", "The magnons are from linear spin-wave theory without anisotropy.", "The Curie–Weiss temperature is much rougher than an ordering temperature, and can have the wrong sign where couplings compete.", "A coupling's neighbours are the number of such pairs that an atom of its first site has, on average.", "With the same couplings, quantum spins S would have mean-field and Curie–Weiss temperatures (S + 1)/S times as large as these classical ones.", "The remaining notes are on the crystal's structure and ground state.", "r²SCAN can choose the wrong magnetic order, or give one to a crystal that really has none."], "caution": "The crystal's structure or ground state is in some doubt; see the notes after the results.", "values": {"neel_temperature_K": 1.1, "mean_field_temperature_K": 3.5, "curie_weiss_temperature_K": -3.1, "model_keeps_the_order": true, "magnon_bandwidth_meV": 1.9, "fastest_magnon_speed_km_per_s": 1.3, "slowest_magnon_speed_km_per_s": 0.28, "mean_spins_with_what_they_induce_μB": {"Nb": 1.0}, "chief_couplings": [{"pair": "Nb–Nb", "distance_Å": 4.85, "neighbours": 2, "spins": "opposed", "J_meV": -0.43}, {"pair": "Nb–Nb", "distance_Å": 6.42, "neighbours": 6, "spins": "parallel", "J_meV": 0.01}, {"pair": "Nb–Nb", "distance_Å": 8.05, "neighbours": 12, "spins": "opposed", "J_meV": 0.0}]}, "structure": {"cell": {"a": 6.422, "c": 4.855}, "sites": [["Cs", "2d", "1/3", "2/3", 0.3003], ["Nb", "1a", 0, 0, 0], ["F", "6i", 0.1532, 0.8468, 0.7888]], "relaxed_in": "r²SCAN", "starting_structure": "a calculated one from the Materials Project"}, "ground_state": {"method": "r²SCAN", "program": "dft", "energy_above_hull_meV_per_atom": 0, "magnetic_order": "antiferromagnetic", "kind_of_order_is_decided_in_this_method": false}, "notes_on_the_results": {"notes": ["They are fitted to E = −Σ J e·e over pairs of unit vectors, so a positive J favours parallel spins. There are 3 couplings, out to 8.1 Å, which take in those of longer bonds. The fit misses the energies by 0.00 meV per spin, where those energies span 0.90 meV per spin.", "All of one atom's couplings add up to: Nb +0.92 meV. In such a sum each counts as positive where it favours this order. In the model, parallel spins lie 0.86 meV per spin above this order, with the structure held.", "In the model this order is stable against every small turn, so no spiral, canting or other order lies lower.", "The remaining notes are on the crystal's structure and ground state.", "Learned potentials relaxed some other structures of this formula and put them higher, and DFT didn't calculate them, so one may still be lower.", "The magnetic order is undecided, since the lowest states are too close to rank with confidence.", "The gap depends on the order: in r²SCAN and on the same k-points, another state, with a net moment of 1.0 μB per formula unit, has a gap that is 0.08 eV narrower.", "Without a U, the gap in r²SCAN of a compound with moments on an open d shell can be several times too narrow."]}, "run_times": {"this_property": ["r²SCAN single point, 2 runs (18 atoms, 75 k-points, spin-polarised): 13 s each on 4 vCPUs (AMD EPYC).", "r²SCAN single point, 10 runs (spin-polarised): from 8 s (18 atoms, 60 k-points) to 27 s (36 atoms, 36 k-points) on 16 vCPUs (AMD EPYC), summing to 2.4 min.", "UppASD, classical Heisenberg Monte Carlo temperature scan with the model's ground state and spin waves (2 spins and 20 couplings per cell, supercells of some thousands of spins): 23 s on 16 vCPUs (AMD EPYC).", "Together these used 47 vCPU-minutes."]}}